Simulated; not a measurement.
{"formula": "Ir2HfAl", "space_group": "P4/mmm", "property": "Bader charges", "method": {"name": "r²SCAN, with Bader's analysis of the density", "program": "our DFT code", "known_error": "In our tests on over 100 crystals, our DFT code's and VASP's mean charges of an element differed by 0.01 e in the median, and by about 0.3 e at most, in perchlorates, where our DFT code's match a calculation with all the electrons."}, "notes": ["A Bader charge is not an oxidation state: in a salt it's usually smaller, and in an alloy it also counts how the atoms share the space.", "Our own script averages the atoms' charges, and gives any maximum of the density on a bond between two like atoms of a non-metal or metalloid to those atoms.", "Electrons between the atoms, as in an electride, count as an atom's unless the density has a maximum there.", "The values leave out spin–orbit coupling."], "caution": "The crystal's structure or ground state is in some doubt; see the notes after the results.", "values": {"mean_charges_e": {"Ir": -1.97, "Hf": 1.74, "Al": 2.21}, "mean_basin_volumes_Å3": {"Ir": 22.4, "Hf": 12.0, "Al": 4.5}}, "structure": {"cell": {"a": 2.993, "c": 6.842}, "sites": [["Ir", "2g", 0, 0, 0.2752], ["Hf", "1c", 0.5, 0.5, 0], ["Al", "1d", 0.5, 0.5, 0.5]], "relaxed_in": "r²SCAN", "starting_structure": "a calculated one from the Alexandria database"}, "ground_state": {"method": "r²SCAN", "program": "our DFT code", "energy_above_hull_meV_per_atom": 40, "magnetic_order": "none"}, "notes_on_the_results": {"notes": ["The remaining notes are on the crystal's structure and ground state.", "The crystal lies 40 meV per atom above another structure of this formula, one from OQMD in space group I4/mmm."]}, "run_times": {"this_property": ["Our DFT code, r²SCAN single point with Bader charges (4 atoms, 3,388 k-points): 16 s on 4 vCPUs (AMD EPYC)."]}}